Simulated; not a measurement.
{"formula": "BaAuZn2Al", "space_group": "I4mm", "property": "orbital make-up of the electronic states", "method": {"name": "r²SCAN, with Löwdin's projections of the states", "program": "our DFT code", "known_error": "In our tests on 61 crystals, our DFT code and VASP agreed within 0.05 eV on a centre and 1 point on a share nine times in ten, but another choice of orbitals often changes a share by 10 to 60% of itself, and typically moves a centre by 0.1 eV, or by 0.3 for an early metal's d and 0.7 for a metal's p."}, "notes": ["Our DFT code projects the states on free atoms' orbitals, made orthogonal by Löwdin's method, and our own script averages over energy, so counts and shares are approximate.", "A shell's centre is the mean energy of the middle 80% of its filled states, over all its element's atoms, and its marks are the means around their 10% and 90% points. Its count includes its share of the bonds, so a formally empty shell has one too.", "In our tests against measurement (in arXiv:1505.05245 and arXiv:2007.11150), r²SCAN put the d states of Zn and Cd 1.6 to 3.2 eV too high.", "Energies are from the Fermi level, and states are counted down to −12 eV, or −17 for Ba 5p, Zn 3d and Al 3p. A shell may have gaps between its marks, so its centre is a mean and needn't be a level. Weight in a distant band can pull a mark far out, and the centre too.", "Densities of states are of both spins, and are converged to about 5%, except beside narrow peaks and in dips. Those at the Fermi level are averaged over about 0.1 eV, so beside a steep edge they take in its tail.", "The rest of the states lies in shells that aren't named, such as most elements' outer s, or in no orbital, as between the atoms. Most metals' empty p shells aren't projected on, so their neighbours' counts and shares take in part of that weight.", "The empty d shell of Ba is projected on for the shares, and not for the counts.", "The d shell of Ba is wide enough to take in part of the neighbours' states, so its weight at the Fermi level can be too high.", "These states are calculated without spin–orbit coupling, which would split Au 5d and Ba 5p."], "values": {"filled_shells": {"Ba 5p": {"electrons_per_atom": 6.0, "centre_eV": -13.54, "lower_mark_eV": -13.7, "upper_mark_eV": -12.9}, "Au 5d": {"electrons_per_atom": 9.8, "centre_eV": -4.78, "lower_mark_eV": -5.8, "upper_mark_eV": -3.9}, "Zn 3d": {"electrons_per_atom": 10.0, "centre_eV": -7.42, "lower_mark_eV": -7.6, "upper_mark_eV": -7.1}, "Al 3p": {"electrons_per_atom": 3.2, "centre_eV": -2.28, "lower_mark_eV": -6.5, "upper_mark_eV": -0.3}}, "states_at_the_fermi_level_per_eV_per_atom": 0.58, "mean_states_per_eV_per_atom_in_ranges_from_the_fermi_level": {"−1.5 to 0 eV": 0.43, "−0.3 to 0 eV": 0.52, "0 to 0.3 eV": 0.51, "0 to 1.5 eV": 0.44}, "shares_at_the_fermi_level_percent": {"Ba 5d": 33, "Al 3p": 29, "Au 5d": 2, "Zn 3d": 1, "the rest": 35}, "states_at_the_fermi_level_per_eV_per_atom_of_its_element": {"Ba 5d": 0.96, "Au 5d": 0.069, "Zn 3d": 0.008, "Al 3p": 0.84}}, "structure": {"cell": {"a": 4.652, "c": 10.433}, "sites": [["Ba", "2a", 0, 0, 0], ["Au", "2a", 0, 0, 0.3813], ["Zn", "4b", 0, 0.5, 0.2474], ["Al", "2a", 0, 0, 0.6292]], "relaxed_in": "r²SCAN", "starting_structure": "a calculated one from the Open Quantum Materials Database"}, "ground_state": {"method": "r²SCAN", "program": "our DFT code", "energy_above_hull_meV_per_atom": 97, "magnetic_order": "none"}, "notes_on_the_results": {"notes": ["Within 1.5 eV of the Fermi level the density of states, per eV and atom and averaged over about 0.1 eV, is highest (0.58) at the Fermi level. It stays above half of that from −1.43 to +1.38 eV. Within 1.5 eV of the Fermi level it is lowest (0.23) at the upper end of that range."]}, "run_times": {"this_property": ["Our DFT code, r²SCAN single point with density of states, 2 runs (5 atoms, 9×9×9 k-mesh, 16×16×16 k-mesh for the density of states): 84 to 89 s each on 4 vCPUs (Intel Xeon).", "Of these, the runs added for the analysis of the shells (methods run: r²SCAN) used 5.6 vCPU-minutes.", "Of these, the runs added for the analysis of the Fermi level (methods run: r²SCAN) used 5.9 vCPU-minutes.", "A calculation may also rest on runs that weren't added for it."]}}